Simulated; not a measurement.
{"step": "Ni(acac)2* → Ni(acac)* + acac*", "covered_by": "I*, 6 in the cell, or 3.9 a nm²", "abbreviations": {"acac": "acetylacetonate, C5H7O2"}, "face": "NiSi(111)", "about": "Part of a network of reactions for the thermal atomic layer deposition of NiSi on itself. The slab was cut from the crystal at rev-vdW-DF2's lattice (a = 5.156, b = 3.364, c = 5.600 Å), and is 8.2 Å thick, with its lowest 57% of atoms held and Ni and Si outermost. In rev-vdW-DF2 it had the lowest surface energy, by only 1 to 3%, of 39 endings of 9 low-index faces that aren't polar, each in its smallest cell, at chemical potentials midway between those of the film's equilibria with its two neighbouring solids. In rev-vdW-DF2's tests of this slab with Cl, CO and an adatom, a finer k-mesh than the energies' moved an energy of adsorption by up to 0.01 eV (0.8%), a wider cell (where the site was the same) by 0.009 eV (0.7%), and more held layers by 0.03 eV (2.3%), where the percentages are of those energies' mean size.", "method": "Plane-wave PAW DFT in our DFT code. rev-vdW-DF2 made the structures and vibrations, from starts that learned potentials proposed, and r²SCAN+rVV10, optB88-vdW and RPBE are single points on those structures. optB88-vdW is close kin to rev-vdW-DF2, so their agreement shows little. RPBE has no dispersion, so it binds large fragments too weakly, to the slab and to each other. A star marks what is adsorbed. Energies are electronic, with no zero-point energy unless they say so. PET-MAD ran with D3 dispersion. The slab is Ni56Si64, with its lowest 68 atoms held, in a cell of 1.54 nm² by 27.5 Å, with a dipole correction. Its k-mesh is 2×2 shifted for structures and 3×3 shifted for energies, which are extrapolated from a Gaussian smearing of 0.2 eV. Each energy had a search for lower electronic states. rev-vdW-DF2's also tested for a magnet, and the other methods have spin only where it found one. In a bond or a structure the slab's atoms are marked (s) and the layer's (l), and z is from the slab's highest atom under the layer alone. Atoms count as bonded within 1.22 times the sum of their covalent radii plus 0.1 Å, and hollows of different stacking aren't told apart. Wavenumbers are with the slab held still, so by the reduced mass the stretch of a bond to one of its atoms is too low, by up to about half where that atom is much the lighter. The layer is held still too, so the stretch of a heavy atom's bond to one of its light atoms can be several times too low. The layer's copies are spectators, and whatever the equation names is added to them. Every structure has that same count, which stay whole on the slab but are arranged anew, and its energy is taken against the layer alone, as its own search arranged it, which needn't be the lowest way. What is added can squeeze the spectators into the rest of a small cell, which can cost more than on a wide face at this coverage. Only a metal atom that is added, bare or in a complex, may bond to spectators, and not if one of its ligands is their like. Any other bond to one counts as another species, and so as another step. Whether such a layer would form, or last at a process's temperature, isn't tested here. Each reactant and product is at its lowest found, in a cell of its own with the whole layer. But Ni(acac)2* was sought by landing the free molecule, so a lower form may lie behind a barrier. A path may pass through such a form, and the values still count from the given one.", "the_layer_alone_in_rev-vdW-DF2": {"copies_by_their_bonds": {"I to 1 Si": 4, "I to 1 Ni and 1 Si": 2}}, "search": "The learned potential PET-MAD began 32 scans, tried tops in 80 further arrangements of the spectators, and refined the lowest. DFT tried 3 of its lowest paths, and a lower one may exist. Moves between sites, of the spectators too, are taken to be faster than the step.", "known_errors": ["Against 15 barriers of small molecules on Ru, Rh, Ir and NiAl, derived from measurements (three are those of functionals that match molecular beams, one of them RPBE), the mean absolute error was 0.41 eV (46% of the mean size) in rev-vdW-DF2, 0.50 (55%) in r²SCAN+rVV10, 0.35 (39%) in optB88-vdW and 0.16 (18%) in RPBE. On average rev-vdW-DF2 put the 7 from the gas 0.56 eV (77%) too low, the 5 splittings on the surface 0.29 eV (31%) too low and the 3 recombinations 0.28 eV (22%) too high. In rev-vdW-DF2, 29 differences between them of over 0.2 eV (0.87 on average) were 58% off, and 86% had the right sign. So rev-vdW-DF2 missed our pass mark (0.2 eV and 25%, with differences under 50% off and 85% right in sign). RPBE met it. Trends between faces are barely tested. No measured case had a halogen, a precursor or a large ligand, or was on Mo or a silicide.", "In all 26 whole reactions that were checked against tabulated enthalpies (of metal halides, carbonyls and RuO₄), all four methods put the way from the gaseous precursor to the film too far uphill, by a mean 1.6 to 1.9 eV a molecule (47% to 57% of the mean size). Their spread doesn't show this error, and how it's shared among the steps is unknown.", "That check is of clean faces. Among spectators only two values were checked, water's binding among O on Ru and CO's barrier to burning among O on Rh (with 0.44 of a layer, against the measured 0.5), and the mean absolute error was 0.18 eV (20% of the mean size) in rev-vdW-DF2, 0.33 (37%) in r²SCAN+rVV10, 0.18 (21%) in optB88-vdW and 0.27 (30%) in RPBE. These are too few for a pass.", "A lower arrangement may exist. A fragment that is no step's reactant has seldom had such a start.", "Of 161 random states and tops on covered faces, a search twice as long from another seed found one lower by over 0.1 eV for 29 (18%), by 1.12 eV at most, and only a higher one for 25. It found one for 1 of the 2 that had none.", "In 14 random cases with no spin in the narrower cells, VASP's r²SCAN+rVV10 gave the saddles' heights over their two ends within 0.008 eV of this program's on average (1.0% of their mean size), and 0.04 eV at worst."], "outcome": "On the lowest proposed path DFT found no saddle, and its products relaxed straight back to the reactants. The path may rise further, so the barrier is a lower bound for it. The top is no stationary point: DFT relaxed it with its reacting coordinates held where PET-MAD's path was highest, and with springs on any other bond within the adsorbate that was about to part.", "top_above_the_reactants_eV": {"covered": {"rev-vdW-DF2": 0.31, "r²SCAN+rVV10": 0.35, "optB88-vdW": 0.25, "RPBE": 0.16, "range": "0.19 eV, 71% of their mean size (0.10 eV without RPBE)"}, "clean": {"rev-vdW-DF2": 0.05, "r²SCAN+rVV10": -0.23, "optB88-vdW": 0.07, "RPBE": 0.22}}, "top_above_the_free_molecule_eV": {"covered": {"rev-vdW-DF2": -1.75, "r²SCAN+rVV10": -1.99, "optB88-vdW": -1.96, "RPBE": 1.82, "range": "3.81 eV, 203% of their mean size (0.24 eV without RPBE)", "signs": "differ, but only by RPBE's"}, "clean": {"rev-vdW-DF2": -2.42, "r²SCAN+rVV10": -3.09, "optB88-vdW": -2.58, "RPBE": 0.21}}, "entrance": "PET-MAD pressed the molecule through the layer onto the slab and lifted it off in several ways, and DFT relaxed only the highest point of the lowest one or two, with the height of its centre held and springs that keep its bonds from stretching far, which can raise it. A point whose layer then moved by over 0.8 Å is passed over, so the easiest way in may be lower. It lay 5.1 Å from the slab, and at -0.27 eV against the free molecule in rev-vdW-DF2. So no clear barrier over the gas was seen, but the potential may hide one further in. The layer moved by up to 0.3 Å in that relaxation, so a point further in may lie higher.", "rates": {"about": "By transition-state theory, at kT/h over the highest in free energy of the top and the two sides, with no tunnelling, diffusion or count of equivalent paths. Where two fragments meet, a constant is per site, and is to be multiplied by both coverages. The adsorbate's atoms vibrate harmonically on a rigid slab, with imaginary modes and those under 50 cm⁻¹ raised to that, which understates the entropy of what is loosely bound. They leave out the layer's own vibrations and the entropy of its arrangements. The products apart have no energy here, so no rise to them is counted.", "°C": [200, 300, 400], "forward": {"rev-vdW-DF2_zero_point_change_to_the_top_eV": -0.02, "rev-vdW-DF2_prefactor_over_the_top_at_300_°C_per_s": "7.4e+12", "log10_rate_constant_per_s": {"rev-vdW-DF2": [9.7, 10.3, 10.7], "r²SCAN+rVV10": [9.3, 10.0, 10.4], "optB88-vdW": [10.4, 10.8, 11.2], "RPBE": [11.4, 11.6, 11.8], "range": [2.1, 1.6, 1.4], "range_without_RPBE": [1.1, 0.8, 0.8]}}, "from_the_gas": {"about": "Of an ideal gas that is trapped at every collision, and then either leaves or takes this step, on 15 sites a nm². It assumes a free way to where the path begins, which may be a ready hole in the layer, so the real chance may be orders of magnitude lower.", "collisions_per_site_and_s_at_10_Pa": [5000.0, 4600.0, 4200.0], "log10_chance_per_collision_if_the_way_in_is_free": {"rev-vdW-DF2": [0.0, 0.0, 0.0], "r²SCAN+rVV10": [0.0, 0.0, 0.0], "optB88-vdW": [0.0, 0.0, 0.0], "RPBE": [-28.1, -24.7, -22.3], "range": [28.1, 24.7, 22.3], "range_without_RPBE": [0.0, 0.0, 0.0]}}}, "in_rev-vdW-DF2": {"apart": {"Ni(acac)2*": "Ni to 2 Ni and 2 Si; C to 1 Si; O to 2 Si; O to 1 Si (×2)"}, "along_the_path": {"before": {"eV_against_the_top_on_the_structures_mesh": -0.11, "parting_Ni1–C8_Å": 2.17, "bonded": "Ni to 1 Ni and 2 Si; C to 1 Ni; O to 1 Si (×3)"}, "top": {"eV_against_the_top_on_the_structures_mesh": 0.0, "parting_Ni1–C8_Å": 2.71, "bonded": "Ni to 1 Ni and 3 Si; C to 1 Ni; O to 1 Si (×3)"}}, "at_the_top": {"bonds_to_the_slab_Å": {"Ni1–Si(s)": [2.29, 2.29, 2.58], "Ni1–Ni(s)": [2.48], "C6–Ni(s)": [2.02], "O7–Si(s)": [1.68], "O15–Si(s)": [1.71], "O21–Si(s)": [1.81]}, "own_bonds_Å": {"C2–C6": 1.53, "C6–O7": 1.45, "C6–C8": 1.5, "C8–C10": 1.38, "C10–C11": 1.49, "C10–O15": 1.35, "C16–C20": 1.48, "Ni1–O21": 2.04, "C20–O21": 1.34, "C20–C22": 1.38, "C22–C24": 1.43, "C24–C25": 1.51, "Ni1–O29": 1.99, "C24–O29": 1.26}, "bader_charge_e": -2.35, "bader_charges_e": {"Ni1": 0.16, "C2": 0.03, "C6": 0.3, "O7": -1.3, "C8": -0.08, "C10": 0.54, "C11": 0.04, "O15": -1.35, "C16": 0.01, "C20": 0.59, "O21": -1.33, "C22": -0.03, "C24": 0.83, "C25": 0.0, "O29": -1.12}, "work_function_eV": {"the_layer_alone": 4.93, "with_it": 4.17}, "wavenumbers_cm-1": "56 67 77 105 108 116 128 135 141 150 165 178 187 191 208 216 225 240 261 267 273 290 315 332 387 416 423 443 478 495 519 537 571 607 623 655 676 778 797 832 906 909 922 946 984 990 997 999 1001 1011 1018 1024 1129 1155 1169 1229 1275 1327 1335 1337 1341 1351 1391 1407 1410 1412 1413 1417 1419 1423 1499 1519 1581 2878 2888 2934 2941 2981 2993 2999 3001 3010 3033 3047 3053 3058 3096", "to_the_nearest_spectators_Å": ["H3–I(l) 2.88", "H17–I(l) 2.94", "O7–I(l) 3.14"], "structure_Å": "Ni1 0.00 0.00 1.06; C2 -4.80 -0.46 2.50; H3 -5.69 -0.94 2.09; H4 -4.59 -0.92 3.49; H5 -5.00 0.61 2.65; C6 -3.60 -0.69 1.58; O7 -3.52 -2.12 1.36; C8 -2.40 -0.18 2.32; H9 -2.02 -0.86 3.10; C10 -2.22 1.17 2.53; C11 -1.72 1.75 3.80; H12 -2.56 2.30 4.26; H13 -1.40 0.97 4.50; H14 -0.91 2.47 3.63; O15 -2.66 2.11 1.66; C16 2.15 -3.31 2.96; H17 1.58 -4.15 2.54; H18 3.08 -3.23 2.36; H19 2.43 -3.52 4.00; C20 1.41 -2.03 2.84; O21 0.83 -1.75 1.67; C22 1.37 -1.12 3.87; H23 1.79 -1.45 4.82; C24 1.15 0.29 3.73; C25 1.51 1.15 4.92; H26 2.60 1.11 5.08; H27 1.22 2.19 4.73; H28 1.03 0.78 5.83; O29 0.77 0.87 2.68; Si(s) -1.51 -0.37 -0.61; Ni(s) -0.41 1.74 -0.65; Si(s) 1.59 0.74 -0.41; Si(s) 1.08 -2.04 -0.10; Ni(s) -3.87 0.00 -0.30; Si(s) -4.12 -2.29 -0.20; Si(s) -2.62 1.90 -0.03; I(l) -8.46 -0.15 2.30; I(l) 1.59 -7.05 2.10; I(l) -1.41 -4.11 2.57"}}, "notes": ["Ni(acac)2* is bound differently on the clean face (Ni to 1 Si; C to 1 Si; O to 1 Si (×2)), so the two faces' values are of unlike states.", "On the clean face, the reactants are still whole on both sides of the saddle, so it only changes how they're bound. ", "The two faces' tops are bound in unlike ways, so their difference includes a change of path.", "Where a top lies below the reactants or the products, the barrier is only the rise to the higher of those.", "In RPBE the reactant lies above the free molecule at this structure, so barriers and rates from that state mean little there."], "notes_on_the_results": {"doubts": ["Another path has a saddle in rev-vdW-DF2, at +0.85 eV from this top."]}, "run_times": ["a search for a fragment's layers with the learned potential PET-MAD (136 atoms): 3,030 s on 16 vCPUs (AMD EPYC).", "anneals by molecular dynamics, and relaxations with a learned potential, and not DFT (126 atoms): 107 s on one shared H100.", "relaxations with a learned potential, and not DFT (126 atoms): 1 s on one shared H100.", "rev-vdW-DF2 relaxation of a slab in our DFT code, 4 runs (126 atoms): 106 to 313 s each on 16 vCPUs (AMD EPYC, Intel Xeon).", "rev-vdW-DF2 single point on a slab in our DFT code, with a search for lower electronic states, 4 runs (126 to 155 atoms): 160 to 1,051 s each on 16 vCPUs (AMD EPYC, Intel Xeon).", "a search for a fragment's poses with the learned potential PET-MAD (149 atoms): 3,573 s on 16 vCPUs (AMD EPYC).", "a search for a step's saddles with the learned potential PET-MAD, 2 runs (149 to 155 atoms): 4,049 to 4,643 s each on 16 vCPUs (AMD EPYC, Intel Xeon).", "a search for a fragment's poses among spectators with the learned potential PET-MAD (155 atoms): 2,375 s on 16 vCPUs (AMD EPYC).", "rev-vdW-DF2 search for a saddle and its ends in our DFT code, with the learned potential PET-MAD choosing the steps (155 atoms): 2,942 s on 16 vCPUs (AMD EPYC).", "r²SCAN+rVV10 single point on a slab in our DFT code, with a search for lower electronic states, 2 runs (126 to 155 atoms): 626 to 789 s each on 16 vCPUs (Intel Xeon).", "optB88-vdW single point on a slab in our DFT code, with a search for lower electronic states, 2 runs (126 to 155 atoms): 107 to 207 s each on 16 vCPUs (AMD EPYC, Intel Xeon).", "RPBE single point on a slab in our DFT code, with a search for lower electronic states, 2 runs (126 to 155 atoms): 102 to 119 s each on 16 vCPUs (Intel Xeon).", "rev-vdW-DF2 force constants of an adsorbate by finite differences in our DFT code, 5 runs (155 atoms): 1,323 to 1,945 s each on 16 vCPUs (AMD EPYC, Intel Xeon)."]}